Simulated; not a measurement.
{"step": "AlH(CH3)2* → Al(CH3)2* + H*", "covered_by": "chd*, 3 in the cell, or 1.9 a nm²", "abbreviations": {"chd": "1,3-cyclohexadiene, C6H8"}, "face": "RuAl(100)", "about": "Part of a network of reactions for the thermal atomic layer deposition of RuAl on itself. The slab was cut from the crystal at rev-vdW-DF2's lattice (a = 2.993 Å), and is 8.8 Å thick, with its lowest 57% of atoms held and Al outermost. In rev-vdW-DF2 it had the lowest surface energy of 8 endings of 5 low-index faces that aren't polar, each in its smallest cell, at chemical potentials midway between those of the film's equilibria with its two neighbouring solids. In rev-vdW-DF2's tests of this slab with Cl, CO and an adatom, a finer k-mesh than the energies' moved an energy of adsorption by up to 0.02 eV (0.9%), a wider cell (where the site was the same) by 0.02 eV (0.9%), and more held layers by 0.02 eV (1.2%), where the percentages are of those energies' mean size.", "method": "Plane-wave PAW DFT in our DFT code. rev-vdW-DF2 made the structures and vibrations, from starts that learned potentials proposed, and r²SCAN+rVV10, optB88-vdW and RPBE are single points on those structures. optB88-vdW is close kin to rev-vdW-DF2, so their agreement shows little. RPBE has no dispersion, so it binds large fragments too weakly, to the slab and to each other. A star marks what is adsorbed. Energies are electronic, with no zero-point energy unless they say so. PET-MAD ran with D3 dispersion. The slab is Al72Ru54, with its lowest 72 atoms held, in a cell of 1.61 nm² by 25 Å, with a dipole correction. Its k-mesh is 2×2 shifted for structures and 3×3 for energies, which are extrapolated from a Gaussian smearing of 0.2 eV. Each energy had a search for lower electronic states. rev-vdW-DF2's also tested for a magnet, and the other methods have spin only where it found one. In a bond or a structure the slab's atoms are marked (s) and the layer's (l), and z is from the slab's highest atom under the layer alone. Atoms count as bonded within 1.22 times the sum of their covalent radii plus 0.1 Å, and hollows of different stacking aren't told apart. Wavenumbers are with the slab held still, so by the reduced mass the stretch of a bond to one of its atoms is too low, by up to about half where that atom is much the lighter. The layer is held still too, so the stretch of a heavy atom's bond to one of its light atoms can be several times too low. The layer's copies are spectators, and whatever the equation names is added to them. Every structure has that same count, which stay whole on the slab but are arranged anew, and its energy is taken against the layer alone, as its own search arranged it, which needn't be the lowest way. What is added can squeeze the spectators into the rest of a small cell, which can cost more than on a wide face at this coverage. Only a metal atom that is added, bare or in a complex, may bond to spectators, and not if one of its ligands is their like. Any other bond to one counts as another species, and so as another step. Whether such a layer would form, or last at a process's temperature, isn't tested here. Each reactant and product is at its lowest found, in a cell of its own with the whole layer. But AlH(CH3)2* was sought by landing the free molecule, so a lower form may lie behind a barrier. A path may pass through such a form, and the values still count from the given one.", "the_layer_alone_in_rev-vdW-DF2": {"copies_by_their_bonds": {"C to 1 Al (×4)": 2, "C to 1 Al (×3)": 1}}, "search": "The learned potential PET-MAD began 18 scans and 40 guesses with the bonds half made, tried tops in 80 further arrangements of the spectators, and refined the lowest. DFT tried 3 of its lowest paths, and a lower one may exist. Moves between sites, of the spectators too, are taken to be faster than the step.", "known_errors": ["Against 15 barriers of small molecules on Ru, Rh, Ir and NiAl, derived from measurements (three are those of functionals that match molecular beams, one of them RPBE), the mean absolute error was 0.41 eV (46% of the mean size) in rev-vdW-DF2, 0.50 (55%) in r²SCAN+rVV10, 0.35 (39%) in optB88-vdW and 0.16 (18%) in RPBE. On average rev-vdW-DF2 put the 7 from the gas 0.56 eV (77%) too low, the 5 splittings on the surface 0.29 eV (31%) too low and the 3 recombinations 0.28 eV (22%) too high. In rev-vdW-DF2, 29 differences between them of over 0.2 eV (0.87 on average) were 58% off, and 86% had the right sign. So rev-vdW-DF2 missed our pass mark (0.2 eV and 25%, with differences under 50% off and 85% right in sign). RPBE met it. Trends between faces are barely tested. No measured case had a halogen, a precursor or a large ligand, or was on Mo or a silicide.", "In all 26 whole reactions that were checked against tabulated enthalpies (of metal halides, carbonyls and RuO₄), all four methods put the way from the gaseous precursor to the film too far uphill, by a mean 1.6 to 1.9 eV a molecule (47% to 57% of the mean size). Their spread doesn't show this error, and how it's shared among the steps is unknown.", "That check is of clean faces. Among spectators only two values were checked, water's binding among O on Ru and CO's barrier to burning among O on Rh (with 0.44 of a layer, against the measured 0.5), and the mean absolute error was 0.18 eV (20% of the mean size) in rev-vdW-DF2, 0.33 (37%) in r²SCAN+rVV10, 0.18 (21%) in optB88-vdW and 0.27 (30%) in RPBE. These are too few for a pass.", "A lower arrangement may exist. A fragment that is no step's reactant has seldom had such a start.", "Of 161 random states and tops on covered faces, a search twice as long from another seed found one lower by over 0.1 eV for 29 (18%), by 1.12 eV at most, and only a higher one for 25. It found one for 1 of the 2 that had none.", "In 14 random cases with no spin in the narrower cells, VASP's r²SCAN+rVV10 gave the saddles' heights over their two ends within 0.008 eV of this program's on average (1.0% of their mean size), and 0.04 eV at worst."], "outcome": "The top is a saddle that was converged on DFT's forces, with a negative curvature along its mode. DFT relaxations from its two sides gave the structures before and after it. Those could stop at 0.05 eV/Å, so either may be a shelf and no true minimum.", "top_above_the_reactants_eV": {"covered": {"rev-vdW-DF2": 1.04, "r²SCAN+rVV10": 1.26, "optB88-vdW": 1.02, "RPBE": 0.92, "range": "0.34 eV, 32% of their mean size (0.24 eV without RPBE)"}, "clean": {"rev-vdW-DF2": 1.08, "r²SCAN+rVV10": 1.28, "optB88-vdW": 1.05, "RPBE": 1.0}}, "top_above_the_free_molecule_eV": {"covered": {"rev-vdW-DF2": -1.02, "r²SCAN+rVV10": -1.07, "optB88-vdW": -1.05, "RPBE": -0.1, "range": "0.97 eV, 120% of their mean size (0.05 eV without RPBE)", "signs": "agree"}, "clean": {"rev-vdW-DF2": -0.91, "r²SCAN+rVV10": -0.96, "optB88-vdW": -0.92, "RPBE": -0.28}}, "top_above_the_products_eV": {"covered": {"rev-vdW-DF2": 0.43, "r²SCAN+rVV10": 0.77, "optB88-vdW": 0.32, "RPBE": 0.15, "range": "0.62 eV, 149% of their mean size (0.45 eV without RPBE)"}, "clean": {"rev-vdW-DF2": 0.23, "r²SCAN+rVV10": 0.22, "optB88-vdW": 0.24, "RPBE": 0.24}}, "reaction_energy_eV": {"covered": {"rev-vdW-DF2": 0.62, "r²SCAN+rVV10": 0.49, "optB88-vdW": 0.7, "RPBE": 0.77, "range": "0.28 eV, 43% of their mean size (0.21 eV without RPBE)", "signs": "agree"}, "clean": {"rev-vdW-DF2": 0.85, "r²SCAN+rVV10": 1.06, "optB88-vdW": 0.81, "RPBE": 0.76}}, "rise_of_the_top_from_the_clean_face_eV": {"rev-vdW-DF2": -0.11, "r²SCAN+rVV10": -0.11, "optB88-vdW": -0.13, "RPBE": 0.18, "range": "0.31 eV, 234% of their mean size (0.02 eV without RPBE)", "signs": "differ, but only by RPBE's"}, "entrance": "PET-MAD pressed the molecule through the layer onto the slab and lifted it off in several ways, and DFT relaxed only the highest point of the lowest one or two, with the height of its centre held and springs that keep its bonds from stretching far, which can raise it. A point whose layer then moved by over 0.8 Å is passed over, so the easiest way in may be lower. It lay 5.6 Å from the slab, and at -0.21 eV against the free molecule in rev-vdW-DF2. So no clear barrier over the gas was seen, but the potential may hide one further in. The layer moved by up to 0.3 Å in that relaxation, so a point further in may lie higher.", "rates": {"about": "By transition-state theory, at kT/h over the highest in free energy of the top and the two sides, with no tunnelling, diffusion or count of equivalent paths. Where two fragments meet, a constant is per site, and is to be multiplied by both coverages. The adsorbate's atoms vibrate harmonically on a rigid slab, with imaginary modes and those under 50 cm⁻¹ raised to that, which understates the entropy of what is loosely bound. They leave out the layer's own vibrations and the entropy of its arrangements.", "°C": [200, 300, 400], "forward": {"rev-vdW-DF2_zero_point_change_to_the_top_eV": -0.1, "rev-vdW-DF2_prefactor_over_the_top_at_300_°C_per_s": "2.6e+13", "log10_rate_constant_per_s": {"rev-vdW-DF2": [3.3, 5.1, 6.4], "r²SCAN+rVV10": [1.0, 3.3, 4.8], "optB88-vdW": [3.5, 5.3, 6.6], "RPBE": [4.6, 6.2, 7.4], "range": [3.6, 2.9, 2.6], "range_without_RPBE": [2.5, 2.0, 1.8]}}, "backward": {"rev-vdW-DF2_zero_point_change_to_the_top_eV": -0.08, "rev-vdW-DF2_prefactor_over_the_top_at_300_°C_per_s": "3.0e+13", "log10_rate_constant_per_s": {"rev-vdW-DF2": [9.6, 10.4, 10.9], "r²SCAN+rVV10": [6.0, 7.4, 8.3], "optB88-vdW": [10.8, 11.3, 11.7], "RPBE": [12.6, 12.8, 13.0], "range": [6.6, 5.4, 4.7], "range_without_RPBE": [4.8, 3.9, 3.4]}}, "from_the_gas": {"about": "Of an ideal gas that is trapped at every collision, and then either leaves or takes this step, on 15 sites a nm². It assumes a free way to where the path begins, which may be a ready hole in the layer, so the real chance may be orders of magnitude lower.", "collisions_per_site_and_s_at_10_Pa": [11000.0, 9600.0, 8900.0], "log10_chance_per_collision_if_the_way_in_is_free": {"rev-vdW-DF2": [0.0, 0.0, 0.0], "r²SCAN+rVV10": [0.0, 0.0, 0.0], "optB88-vdW": [0.0, 0.0, 0.0], "RPBE": [-4.2, -4.2, -4.3], "range": [4.2, 4.2, 4.3], "range_without_RPBE": [0.0, 0.0, 0.0]}}}, "in_rev-vdW-DF2": {"apart": {"AlH(CH3)2*": "Al to 4 Al and 1 Ru; C to 1 Al; H to 1 Al", "Al(CH3)2*": "Al to 4 Al and 1 Ru; C to 1 Al", "H*": "H to 1 Ru"}, "along_the_path": {"before": {"eV_against_the_top_on_the_structures_mesh": -1.03, "parting_Al1–H10_Å": 1.76, "bonded": "Al to 4 Al and 1 Ru; C to 1 Al; H to 1 Al"}, "top": {"eV_against_the_top_on_the_structures_mesh": 0.0, "parting_Al1–H10_Å": 3.69, "bonded": "Al to 4 Al and 1 Ru; C to 1 Al; H to 1 Al"}, "after": {"eV_against_the_top_on_the_structures_mesh": -0.25, "parting_Al1–H10_Å": 4.8, "bonded": "Al to 4 Al and 1 Ru; C to 1 Al; H to 1 Al"}}, "at_the_top": {"bonds_to_the_slab_Å": {"Al1–Ru(s)": [2.48], "Al1–Al(s)": [2.62, 2.83, 2.83, 2.96], "C2–Al(s)": [2.39], "H10–Al(s)": [1.77]}, "own_bonds_Å": {"Al1–C2": 2.07, "Al1–C6": 1.99}, "bader_charge_e": -0.39, "bader_charges_e": {"Al1": 1.96, "C2": -0.84, "C6": -0.71}, "work_function_eV": {"the_layer_alone": 3.58, "with_it": 3.64}, "wavenumbers_cm-1": "276i 66 83 108 118 167 181 212 219 270 491 553 584 607 616 638 675 1169 1204 1211 1366 1388 1393 1397 2883 2914 2931 2973 2979 2987", "to_the_nearest_spectators_Å": ["H3–H(l) 2.04", "H10–H(l) 2.23", "H8–H(l) 2.54"], "structure_Å": "Al1 0.00 0.00 1.38; C2 -1.88 0.00 2.23; H3 -2.93 -0.04 1.88; H4 -1.84 0.91 2.86; H5 -1.80 -0.88 2.89; C6 1.24 0.15 2.93; H7 1.34 -0.83 3.43; H8 2.25 0.49 2.65; H9 0.85 0.86 3.68; H10 1.49 -3.37 1.28; Ru(s) 0.17 -0.04 -1.09; Al(s) 0.19 2.28 -0.28; Al(s) -2.13 0.01 -0.14; Al(s) 0.28 -2.36 -0.16; Al(s) 2.44 0.01 -0.29; Al(s) 2.21 -4.15 -0.14; H(l) -4.61 -0.56 2.92; H(l) 0.27 -4.97 2.25; H(l) 4.38 1.87 2.56"}}, "notes": ["Some of the clean face's values are from a cell of another width."], "doubts": ["Some of these results are doubtful; see the notes after them."], "notes_on_the_results": {"doubts": ["Al(CH3)2* had the program's warning on its electronic state: density in vacuum.", "H* had the program's warning on its electronic state: density in vacuum.", "The top had the program's warning on its electronic state: density in vacuum."]}, "run_times": ["a search for a fragment's layers with the learned potential PET-MAD (252 atoms): 9,763 s on 16 vCPUs (AMD EPYC).", "anneals by molecular dynamics, and relaxations with a learned potential, and not DFT (168 atoms): 52 s on one shared H100.", "relaxations with a learned potential, and not DFT (168 atoms): 2 s on one shared H100.", "rev-vdW-DF2 relaxation of a slab in our DFT code, 4 runs (168 atoms): 242 to 292 s each on 16 vCPUs (AMD EPYC).", "rev-vdW-DF2 single point on a slab in our DFT code, with a search for lower electronic states, 4 runs (168 to 178 atoms): 141 to 579 s each on 16 vCPUs (AMD EPYC, Intel Xeon).", "a search for a fragment's poses with the learned potential PET-MAD (136 atoms): 1,390 s on 16 vCPUs (Intel Xeon).", "a search for a step's saddles with the learned potential PET-MAD, 2 runs (136 to 178 atoms): 1,765 to 2,587 s each on 16 vCPUs (AMD EPYC, Intel Xeon).", "a search for a fragment's poses among spectators with the learned potential PET-MAD (178 atoms): 2,255 s on 16 vCPUs (Intel Xeon).", "rev-vdW-DF2 search for a saddle and its ends in our DFT code, with the learned potential PET-MAD choosing the steps (178 atoms): 1,164 s on 16 vCPUs (AMD EPYC).", "r²SCAN+rVV10 single point on a slab in our DFT code, with a search for lower electronic states, 2 runs (168 to 178 atoms): 221 to 370 s each on 16 vCPUs (AMD EPYC, Intel Xeon).", "optB88-vdW single point on a slab in our DFT code, with a search for lower electronic states, 2 runs (168 to 178 atoms): 107 to 227 s each on 16 vCPUs (Intel Xeon).", "RPBE single point on a slab in our DFT code, with a search for lower electronic states, 2 runs (168 to 178 atoms): 66 to 90 s each on 16 vCPUs (AMD EPYC, Intel Xeon).", "rev-vdW-DF2 force constants of an adsorbate by finite differences in our DFT code, 2 runs (178 atoms): 733 to 1,266 s each on 16 vCPUs (AMD EPYC, Intel Xeon)."]}